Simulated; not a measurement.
{"formula": "GdTlPo2", "space_group": "R-3m", "property": "magnetic ordering temperature, exchange couplings and magnons", "method": {"name": "r²SCAN+rVV10 fit to collinear orders' energies, with a classical Monte Carlo", "program": "The DFT code and UppASD 6.0.2", "known_error": "Our tests had too few crystals with such spins to give its error."}, "notes": ["These values belong to the calculated collinear order, which may well not be the real one, and another order would have others.", "The couplings are from the energies of collinear orders, with the relaxed crystal held. 14 runs were made, in cells of up to 16 atoms. The k-meshes have 36 to 100 points.", "The Curie–Weiss temperature is much rougher than an ordering temperature, and can have the wrong sign where couplings compete.", "With the same couplings, quantum spins S would have mean-field and Curie–Weiss temperatures (S + 1)/S times as large as these classical ones.", "The model leaves out the spins' dipolar energy, which matters where they order at a few kelvin.", "The values leave out spin–orbit coupling.", "The remaining notes are on the crystal's structure and ground state.", "Nearly all the compounds of Po from which the hull is built are copies of like elements' compounds, so a missing competing phase is likelier than usual.", "The ground state's two gaps alone don't show whether spin–orbit coupling has inverted the bands.", "Without spin–orbit coupling, the gap in r²SCAN+rVV10 of a compound of Pb, Bi or Po can be far wider than the real one, as it is in PbTe and Bi₂Te₃.", "With spin–orbit coupling a gap in r²SCAN+rVV10 is usually too narrow, unless the bands are inverted, so it needn't be nearer the real one than the gap without.", "r²SCAN+rVV10 can choose the wrong magnetic order, or give one to a crystal that really has none."], "caution": "Some of these results are doubtful; see the notes after them.", "structure": {"cell": {"a": 4.54, "c": 24.64}, "sites": [["Gd", "3a", 0, 0, 0], ["Tl", "3b", 0, 0, 0.5], ["Po", "6c", 0, 0, 0.2592]], "relaxed_in": "r²SCAN+rVV10", "starting_structure": "a guess, made by putting other elements into another crystal's structure, with its cell estimated from like compounds, by learned potentials and a fit to DFT's volumes"}, "values": {"neel_temperature_K": null}, "ground_state": {"method": "r²SCAN+rVV10", "program": "dft", "energy_above_hull_meV_per_atom": 0, "magnetic_order": "antiferromagnetic"}, "notes_on_the_results": {"notes": ["The fit is too poor for any of the figures below to be given as a value. Such a misfit comes from couplings of more than two spins, from orbitals that are filled differently in different orders, or from longer couplings than could be fitted.", "They are fitted to E = −Σ J e·e over pairs of unit vectors, so a positive J favours parallel spins. There are 4 couplings, out to 9.1 Å, which take in those of longer bonds. Of the couplings, 2 are too small to tell from none, and taken as none. The fit misses the energies by 0.39 meV per spin, where those energies span 4.0 meV per spin. The spins are Gd 7.0 μB, by the orders' net moments.", "The chief couplings in meV, each with the first atom's number of such neighbours and how their spins lie: Gd–Gd −0.63 (6 at 4.54 Å, 67% opposed), −0.27 (6 at 8.62 Å, 33% opposed).", "All of one atom's couplings add up to: Gd +0.71 meV. In such a sum each counts as positive where it favours this order. In the model, parallel spins lie 3.1 meV per spin above this order, with the structure held.", "Cooled in UppASD, the model ends in a spiral or canted state, 0.65 meV per spin below this order. That gain is 64.5% of the cooled state's energy. In that state the Gd–Gd pairs at 4.54 Å that are parallel in this order have a mean cosine of −0.27, and the Gd–Gd pairs at 8.62 Å that are parallel in this order have a mean cosine of −0.36. The gain is under twice what the fit misses its own energies by, so it doesn't show which state is really lower.", "In a classical Monte Carlo (UppASD) the cooled state orders at 2.6 K, against 7.7 K in mean field. That state isn't the collinear order that was calculated. In two directions or three the order has next to no stiffness against a slow twist, since its couplings are weak there, or cancel. The Monte Carlo's figure then rests on what little holds the order together, and on the shape of the sample that was simulated, so it isn't given as a value. Whether and where the real crystal orders would also depend on quantum fluctuations and on the anisotropy, which is left out. The Curie–Weiss temperature is −21 K for these classical spins."]}, "run_times": {"this_property": ["r²SCAN+rVV10 single point, 10 runs (spin-polarised): from 41 s (8 atoms, 80 k-points) to 2.4 min (16 atoms, 40 k-points) on 16 vCPUs, summing to 16 min.", "r²SCAN+rVV10 single point, 4 runs (8 atoms, spin-polarised): from 88 s to 2.6 min (both of those: 72 k-points) on 4 vCPUs (Intel Xeon), summing to 7.5 min.", "UppASD, classical Heisenberg Monte Carlo temperature scan with the model's ground state (2 spins and 12 couplings per cell, supercells of some thousands of spins): 28 s on 16 vCPUs (AMD EPYC).", "Together these used 4.8 vCPU-hours."]}}